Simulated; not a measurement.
{"material": "amorphous SiO₂/largely crystalline HfO₂ with an oxide layer of 75% Ga and 25% Y", "family": "dipole layers between amorphous silica and largely crystalline hafnia", "design": {"dopant": "Ga", "codopant": "Y", "share": 25}, "added_cations_1e14_per_cm2": {"Ga": 5.44, "Y": 1.81}, "method": "Learned potentials made this structure. NEP89 quenched the two films, and PET-MAD relaxed them, and then, with every mass set to 25 u, melted the middle of the stack at 5000 K, held it at 3200 K for 4.5 ps, cooled it to 1400 K in 9 ps and then to 100 K, and relaxed it. r²SCAN at 500 eV (PAW, Γ point, dipole correction) then relaxed it for up to 12 steps, towards 0.12 eV/Å. Atoms tagged 0 stayed where the potentials put them, and those tagged 2 moved as one body. The undoped stacks' and crystalline oxides' values were calculated beforehand in the DFT code, with the same PAW files. A threshold shift is the vacuum step of a blank, which is the same stack with a layer of HfO₂, less this stack's.", "check_against_measurements": "This method missed its check: for six elements, differences between mean shifts were 0.32 V off, where 0.25 was allowed and predicting no change gives 0.44. That supports a large change's direction, and not its size. The other quantities are unchecked. No measured shift was compared for Ga. Measured with Y alone, in other stacks: −0.14 V for 0.1 nm of its oxide, and −0.22 V for 0.7 nm (Zheng et al., IEEE Transactions on Electron Devices, 2022).", "limits": "There is no silicon channel, gate metal or fixed charge, and the layer was put at the interface by hand. The potentials have no explicit long-range electrostatics. PET-MAD's energies favour large dipoles more than r²SCAN's do, so it probably exaggerates differences between layers. The slab's free faces can set its gap. The melt's height is fixed by an assumed volume for each oxide, which the added thickness mostly repeats.", "note": "This is one small glass. Its step scatters from glass to glass by 0.6 to 1.2 V, depending on the layer, so only the mean of many is a prediction. A state's shares are as the DFT code divides it among the atoms, and another division would give other shares.", "zero_of_the_shifts": "The blank only adds HfO₂ to HfO₂, which should shift nothing, yet its vacuum step lies 0.26 ± 0.05 V from that of the stack with no layer, for an unknown cause. So the zero of these shifts is unsure by about that much, and those from the blank were mostly more negative than the measured ones. This layer's mean shift is negative from the blank and positive from the stack with no layer, so the calculation doesn't show which way it moves a threshold.", "threshold_shift_of_all_cells_V": {"mean": -0.03, "standard_error": 0.063, "cells": 128, "mean_from_the_stack_with_no_layer": 0.234}, "r2SCAN": {"vacuum_step_hafnia_less_silica_eV": -2.08, "slab_gap_eV": 3.456, "highest_filled_state_shares": {"Si": 0.03, "O": 0.95, "Hf": 0.01, "Ga": 0.0, "Y": 0.01}, "lowest_empty_state_shares": {"Si": 0.0, "O": 0.49, "Hf": 0.29, "Ga": 0.2, "Y": 0.02}, "threshold_shift_V": 0.687, "largest_force_left_eV_per_angstrom": 0.085, "dopants": {"Ga": {"effective_coordination_number": 4.15, "oxygen_bond_angstrom": 1.877, "share_of_its_oxygens_on_Si": 0.12, "share_of_its_oxygens_on_Hf": 0.79}, "Y": {"effective_coordination_number": 5.31, "oxygen_bond_angstrom": 2.263, "share_of_its_oxygens_on_Si": 0.3, "share_of_its_oxygens_on_Hf": 0.6}}, "Si_O_Si_bridges": 45, "oxygens_on_one_Si": 6, "O_O_bonds": 0}, "structure_from_the_learned_potentials": {"cell_angstrom": [10.5, 10.5, 29.0], "elements": "Si O O O O O O O O O Si Si O Si O O O O O Si O O Si Si Si O O Si O O O O O Si Si Si Si O O O Si O Si O O Si O Si O O O O O O O Si Si O O Si O Si Si O O Si O O O O O Si Hf Hf O Hf Hf O O O Hf O Hf O O O O O O O O O O O Hf Hf O O O O O O O O O O O Hf O O O Hf O Hf Hf O Hf O O Hf O Hf Hf O O Hf O O Hf O O Hf Hf O Hf O O O Hf O Hf O O Hf Ga O Ga O Ga O O O O O O O Y Ga Y O O Ga Ga O", "tags": "01001000000011111010000110011010001111010101011010101011001001100001111011121212221222222221112211222112122112121211121212221112211121211112122111111111111111111111", "positions_angstrom": [[1.001, 0.464, 6.316], [0.471, 8.826, 9.942], [0.733, 9.462, 5.69], [10.414, 1.648, 5.975], [5.088, 8.568, 12.02], [9.079, 9.995, 8.654], [3.467, 5.588, 7.529], [7.79, 6.24, 5.328], [2.524, 7.428, 5.703], [0.857, 7.606, 7.641], [3.625, 1.691, 6.78], [9.263, 5.832, 5.911], [0.77, 1.444, 13.089], [3.746, 9.322, 11.415], [5.673, 1.9, 15.964], [6.548, 3.866, 11.787], [6.882, 6.552, 11.75], [1.061, 4.887, 7.878], [0.565, 9.414, 12.474], [0.24, 6.236, 8.271], [2.949, 3.075, 7.267], [9.174, 3.035, 8.008], [0.988, 7.881, 6.039], [7.486, 5.127, 11.243], [2.514, 4.016, 11.256], [4.939, 6.402, 5.38], [7.831, 2.153, 5.95], [1.653, 1.104, 11.784], [10.457, 6.144, 9.835], [4.55, 7.909, 7.461], [5.148, 2.04, 10.064], [6.599, 3.22, 8.008], [0.977, 0.293, 7.922], [2.572, 4.368, 8.141], [10.105, 1.611, 14.222], [0.154, 10.274, 9.249], [10.426, 5.612, 11.373], [7.343, 8.956, 10.514], [10.41, 6.859, 5.319], [2.628, 8.142, 11.249], [3.802, 6.824, 6.495], [7.796, 2.304, 10.193], [9.294, 2.764, 6.384], [7.718, 4.856, 9.656], [5.089, 1.95, 6.112], [6.218, 7.88, 11.057], [2.865, 4.227, 9.691], [7.906, 3.385, 8.985], [3.52, 4.944, 12.083], [3.947, 0.714, 8.014], [6.244, 1.348, 12.318], [9.305, 6.053, 7.535], [0.691, 0.792, 10.447], [6.349, 5.993, 7.49], [2.548, 2.427, 11.501], [6.406, 2.298, 11.076], [7.565, 9.588, 8.984], [6.233, 4.165, 5.554], [0.376, 6.995, 12.091], [6.339, 5.727, 5.884], [6.504, 0.295, 8.758], [4.984, 0.647, 9.232], [1.02, 8.309, 11.378], [2.498, 0.951, 5.868], [7.126, 8.416, 7.965], [6.422, 2.822, 6.421], [9.533, 4.225, 5.659], [8.977, 5.094, 11.838], [5.534, 7.214, 9.746], [0.973, 4.43, 11.563], [4.36, 9.92, 10.054], [5.906, 7.376, 8.196], [1.869, 3.936, 19.253], [8.995, 10.451, 18.79], [8.159, 4.441, 18.085], [8.815, 7.08, 23.253], [5.554, 5.414, 19.159], [1.812, 8.335, 21.668], [2.883, 0.025, 12.09], [1.815, 0.36, 21.863], [3.564, 9.747, 22.152], [5.314, 8.335, 21.67], [5.624, 7.349, 15.999], [0.067, 5.931, 23.676], [3.564, 3.124, 23.623], [8.814, 5.608, 21.866], [0.064, 8.37, 23.625], [5.313, 3.084, 21.667], [7.06, 3.123, 23.622], [7.064, 8.373, 23.628], [3.566, 0.684, 23.677], [5.506, 3.368, 18.189], [3.834, 4.23, 19.97], [0.288, 0.642, 18.144], [3.564, 4.496, 22.152], [0.064, 9.745, 22.155], [9.987, 5.71, 16.71], [4.336, 6.974, 19.68], [0.065, 3.122, 23.621], [7.063, 0.683, 23.681], [1.815, 3.085, 21.667], [7.18, 9.658, 19.977], [0.01, 4.09, 19.974], [3.565, 5.933, 23.679], [8.287, 1.936, 19.049], [8.813, 8.335, 21.67], [5.316, 0.359, 21.863], [5.152, 0.118, 16.749], [0.078, 9.492, 20.004], [5.313, 5.61, 21.863], [3.2, 0.37, 16.867], [7.064, 9.746, 22.157], [1.951, 8.453, 18.232], [1.816, 7.08, 23.25], [7.349, 2.64, 17.271], [7.932, 0.624, 16.967], [4.77, 2.22, 19.736], [8.813, 0.359, 21.867], [4.548, 6.961, 14.484], [5.315, 1.83, 23.25], [6.965, 4.393, 20.17], [8.814, 1.831, 23.252], [5.314, 7.08, 23.253], [7.063, 5.934, 23.677], [3.64, 9.754, 19.999], [2.12, 0.063, 18.5], [1.99, 3.731, 17.331], [0.065, 0.683, 23.677], [1.815, 1.832, 23.25], [5.116, 4.173, 14.5], [6.715, 7.008, 18.746], [0.95, 7.638, 19.807], [7.063, 4.496, 22.152], [7.781, 3.671, 15.653], [0.065, 4.496, 22.151], [8.745, 8.224, 14.66], [9.782, 6.774, 19.476], [4.524, 5.838, 17.243], [8.628, 6.618, 17.929], [1.817, 5.61, 21.86], [0.756, 4.435, 15.629], [3.56, 8.374, 23.622], [8.813, 3.085, 21.668], [5.42, 8.765, 19.535], [8.624, 5.315, 15.296], [4.684, 8.54, 17.527], [8.292, 9.56, 15.906], [6.335, 9.272, 15.708], [3.282, 7.084, 18.133], [2.568, 4.841, 14.957], [8.705, 2.06, 13.641], [10.033, 5.107, 14.223], [5.475, 0.668, 18.616], [7.365, 6.413, 16.076], [1.947, 5.976, 18.936], [2.884, 1.905, 19.303], [4.057, 3.732, 16.287], [9.979, 9.096, 13.791], [6.686, 2.676, 13.944], [0.227, 2.57, 15.379], [8.801, 8.737, 17.574], [8.721, 3.616, 19.718], [3.933, 5.385, 13.761], [9.851, 0.076, 14.893]]}, "structure_after_r2SCAN": {"cell_angstrom": [10.5, 10.5, 29.0], "elements": "Si O O O O O O O O O Si Si O Si O O O O O Si O O Si Si Si O O Si O O O O O Si Si Si Si O O O Si O Si O O Si O Si O O O O O O O Si Si O O Si O Si Si O O Si O O O O O Si Hf Hf O Hf Hf O O O Hf O Hf O O O O O O O O O O O Hf Hf O O O O O O O O O O O Hf O O O Hf O Hf Hf O Hf O O Hf O Hf Hf O O Hf O O Hf O O Hf Hf O Hf O O O Hf O Hf O O Hf Ga O Ga O Ga O O O O O O O Y Ga Y O O Ga Ga O", "tags": "01001000000011111010000110011010001111010101011010101011001001100001111011121212221222222221112211222112122112121211121212221112211121211112122111111111111111111111", "positions_angstrom": [[1.001, 0.464, 6.316], [0.467, 8.822, 9.943], [0.733, 9.462, 5.69], [10.414, 1.648, 5.975], [5.108, 8.539, 12.019], [9.079, 9.995, 8.654], [3.467, 5.588, 7.529], [7.79, 6.24, 5.328], [2.524, 7.428, 5.703], [0.857, 7.606, 7.641], [3.625, 1.691, 6.78], [9.263, 5.832, 5.911], [0.91, 1.405, 13.14], [3.782, 9.294, 11.387], [5.948, 1.813, 16.133], [6.63, 3.851, 11.839], [6.93, 6.545, 11.754], [1.061, 4.887, 7.878], [0.63, 9.411, 12.478], [0.24, 6.236, 8.271], [2.949, 3.075, 7.267], [9.174, 3.035, 8.008], [0.988, 7.881, 6.039], [7.548, 5.114, 11.275], [2.595, 4.007, 11.269], [4.939, 6.402, 5.38], [7.831, 2.153, 5.95], [1.712, 1.082, 11.778], [10.47, 6.143, 9.843], [4.55, 7.909, 7.461], [5.166, 2.005, 10.134], [6.599, 3.22, 8.008], [0.977, 0.293, 7.922], [2.572, 4.368, 8.141], [10.318, 1.532, 14.341], [0.158, 10.272, 9.248], [10.483, 5.611, 11.379], [7.353, 8.95, 10.512], [10.41, 6.859, 5.319], [2.651, 8.129, 11.213], [3.802, 6.824, 6.495], [7.801, 2.298, 10.191], [9.294, 2.764, 6.384], [7.758, 4.847, 9.686], [5.089, 1.95, 6.112], [6.246, 7.859, 11.053], [2.902, 4.248, 9.697], [7.906, 3.385, 8.985], [3.635, 4.837, 12.168], [3.947, 0.714, 8.014], [6.354, 1.346, 12.376], [9.305, 6.053, 7.535], [0.718, 0.773, 10.463], [6.349, 5.993, 7.49], [2.582, 2.413, 11.476], [6.445, 2.292, 11.12], [7.565, 9.588, 8.984], [6.233, 4.165, 5.554], [0.408, 7.002, 12.098], [6.339, 5.727, 5.884], [6.504, 0.295, 8.758], [4.991, 0.647, 9.235], [1.047, 8.308, 11.365], [2.498, 0.951, 5.868], [7.126, 8.416, 7.965], [6.422, 2.822, 6.421], [9.533, 4.225, 5.659], [9.043, 5.089, 11.884], [5.553, 7.195, 9.751], [1.068, 4.469, 11.584], [4.39, 9.885, 10.028], [5.906, 7.376, 8.196], [2.195, 3.845, 19.399], [9.308, 10.357, 18.954], [8.49, 4.338, 18.253], [9.153, 6.964, 23.432], [5.881, 5.313, 19.324], [2.149, 8.219, 21.848], [2.952, 0.008, 12.08], [2.152, 0.244, 22.042], [3.902, 9.631, 22.331], [5.652, 8.219, 21.85], [5.906, 7.241, 16.114], [0.405, 5.815, 23.855], [3.902, 3.008, 23.802], [9.152, 5.492, 22.046], [0.402, 8.254, 23.804], [5.65, 2.968, 21.846], [7.398, 3.007, 23.802], [7.401, 8.257, 23.807], [3.903, 0.568, 23.856], [5.807, 3.29, 18.337], [4.162, 4.135, 20.148], [0.605, 0.56, 18.323], [3.902, 4.38, 22.331], [0.402, 9.629, 22.334], [10.279, 5.618, 16.845], [4.668, 6.875, 19.857], [0.403, 3.006, 23.8], [7.401, 0.567, 23.861], [2.152, 2.969, 21.846], [7.514, 9.556, 20.152], [0.344, 3.972, 20.146], [3.903, 5.817, 23.858], [8.611, 1.838, 19.202], [9.151, 8.219, 21.85], [5.654, 0.243, 22.042], [5.456, 0.018, 16.917], [0.432, 9.393, 20.175], [5.651, 5.494, 22.043], [3.511, 0.245, 17.068], [7.402, 9.63, 22.336], [2.294, 8.362, 18.408], [2.154, 6.964, 23.43], [7.648, 2.553, 17.418], [8.22, 0.519, 17.142], [5.107, 2.144, 19.892], [9.151, 0.243, 22.047], [4.824, 6.814, 14.614], [5.653, 1.715, 23.43], [7.276, 4.257, 20.343], [9.152, 1.715, 23.431], [5.651, 6.965, 23.432], [7.4, 5.818, 23.856], [3.972, 9.661, 20.181], [2.429, -0.028, 18.699], [2.28, 3.652, 17.476], [0.403, 0.567, 23.856], [2.153, 1.716, 23.429], [5.324, 4.052, 14.587], [7.067, 6.89, 18.964], [1.294, 7.539, 19.985], [7.4, 4.38, 22.331], [7.992, 3.608, 15.802], [0.403, 4.38, 22.33], [9.028, 8.133, 14.821], [10.136, 6.681, 19.616], [4.836, 5.754, 17.398], [8.954, 6.531, 18.092], [2.155, 5.494, 22.039], [1.023, 4.333, 15.746], [3.898, 8.258, 23.801], [9.151, 2.969, 21.847], [5.751, 8.665, 19.716], [8.889, 5.219, 15.455], [5.032, 8.429, 17.699], [8.577, 9.465, 16.067], [6.627, 9.174, 15.85], [3.619, 6.999, 18.306], [2.824, 4.743, 15.082], [8.89, 1.953, 13.809], [10.276, 4.989, 14.353], [5.797, 0.584, 18.781], [7.647, 6.332, 16.249], [2.293, 5.884, 19.114], [3.222, 1.829, 19.451], [4.338, 3.646, 16.423], [10.165, 9.044, 13.871], [6.886, 2.571, 14.048], [0.479, 2.47, 15.495], [9.116, 8.646, 17.732], [9.046, 3.51, 19.886], [4.148, 5.266, 13.834], [10.11, -0.004, 15.012]]}, "run_times": ["melt and quench of 2 cells with the learned potential PET-MAD, 64 runs (164 atoms): 2,656 to 9,174 s each on 4 vCPUs (AMD EPYC, Intel Xeon).", "r²SCAN relaxation, 128 runs (164 atoms): 116 to 869 s each on 16 vCPUs (AMD EPYC, Intel Xeon).", "HSE06 single point, 4 runs (164 atoms): 796 to 1,583 s each on 16 vCPUs (Intel Xeon)."]}